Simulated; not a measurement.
{"formula": "C3H12CuN2O9S", "space_group": "P-1", "property": "orbital make-up of the electronic states", "method": {"name": "r²SCAN+rVV10, with Löwdin's projections of the states", "program": "our DFT code", "known_error": "In our tests on 61 crystals, our DFT code and VASP agreed within 0.05 eV on a centre and 1 point on a share nine times in ten, but another choice of orbitals often changes a share by 10 to 60% of itself, and typically moves a centre by 0.1 eV, or by 0.3 for an early metal's d and 0.7 for a metal's p."}, "notes": ["Our DFT code projects the states on free atoms' orbitals, made orthogonal by Löwdin's method, and our own script averages over energy, so counts and shares are approximate.", "A shell's centre is the mean energy of the middle 80% of its filled states, over all its element's atoms, and its marks are the means around their 10% and 90% points. Its count includes its share of the bonds, so a formally empty shell has one too.", "Energies are from the valence-band top, and states are counted down to −12 eV. A shell may have gaps between its marks, so its centre is a mean and needn't be a level. Weight in a distant band can pull a mark far out, and the centre too.", "The shares of the highest filled and the lowest empty state are means over any states that are degenerate with them. Those within 0.3 eV can differ, since a flatter band nearby can outweigh that state.", "The rest of the states lies in shells that aren't named, such as most elements' outer s, or in no orbital, as between the atoms. Most metals' empty p shells aren't projected on, so their neighbours' counts and shares take in part of that weight.", "The remaining notes are on the crystal's structure and ground state.", "r²SCAN binds monovalent Cu in oxides too weakly against divalent Cu and the metal, by about 0.1 eV for each Cu atom in our test against measurement. So it makes Cu₂O unstable against CuO and Cu, though the real one is stable.", "Without a U, the gap in r²SCAN+rVV10 of a compound with moments on an open d shell can be several times too narrow.", "r²SCAN+rVV10 can choose the wrong magnetic order, or give one to a crystal that really has none."], "caution": "Some of these results are doubtful; see the notes after them.", "structure": {"cell": {"a": 6.73, "b": 7.064, "c": 12.169, "alpha": 79.24, "beta": 77.63, "gamma": 63.52}, "sites": [["N", "2i", 0.1721, 0.3818, 0.1292], ["N", "2i", 0.4352, 0.267, 0.8543], ["H", "2i", 0.1067, 0.328, 0.0806], ["H", "2i", 0.1254, 0.7076, 0.6458], ["H", "2i", 0.1402, 0.594, 0.5426], ["H", "2i", 0.1009, 0.7439, 0.2441], ["H", "2i", 0.2627, 0.2457, 0.5583], ["H", "2i", 0.2557, 0.2843, 0.193], ["H", "2i", 0.3504, 0.301, 0.4339], ["H", "2i", 0.3377, 0.9868, 0.3638], ["H", "2i", 0.3566, 0.5129, 0.2361], ["H", "2i", 0.3572, 0.4087, 0.8089], ["H", "2i", 0.3614, 0.1645, 0.8786], ["H", "2i", 0.4157, 0.7757, 0.442], ["Cu", "1a", 0, 0, 0], ["Cu", "1b", 0, 0, 0.5], ["C", "2i", 0.1588, 0.5761, 0.1062], ["C", "2i", 0.2466, 0.6483, 0.186], ["C", "2i", 0.3578, 0.7908, 0.1286], ["O", "2i", 0.0441, 0.7218, 0.5829], ["O", "2i", 0.0716, 0.6963, 0.0226], ["O", "2i", 0.1837, 0.0526, 0.6373], ["O", "2i", 0.2418, 0.9867, 0.8337], ["O", "2i", 0.2551, 0.9606, 0.07], ["O", "2i", 0.2659, 0.703, 0.738], ["O", "2i", 0.2892, 0.8741, 0.4013], ["O", "2i", 0.3219, 0.3436, 0.5103], ["O", "2i", 0.4444, 0.1683, 0.3108], ["S", "2i", 0.3087, 0.8951, 0.7257]], "relaxed_in": "r²SCAN+rVV10", "starting_structure": "a measured one from the Crystallography Open Database"}, "values": {"filled_shells": {"N 2p": {"electrons_per_atom": 4.1, "centre_eV": -6.25, "lower_mark_eV": -10.5, "upper_mark_eV": -1.9}, "H 1s": {"electrons_per_atom": 0.4, "centre_eV": -7.72, "lower_mark_eV": -10.1, "upper_mark_eV": -4.5}, "Cu 3d": {"electrons_per_atom": 9.2, "centre_eV": -2.13, "lower_mark_eV": -4.8, "upper_mark_eV": -0.7}, "C 2p": {"electrons_per_atom": 2.2, "centre_eV": -6.4, "lower_mark_eV": -9.5, "upper_mark_eV": -3.3}, "O 2p": {"electrons_per_atom": 4.9, "centre_eV": -4.37, "lower_mark_eV": -8.3, "upper_mark_eV": -1.5}, "S 3p": {"electrons_per_atom": 1.2, "centre_eV": -6.85, "lower_mark_eV": -8.1, "upper_mark_eV": -4.5}}, "shares_within_0.3_eV_of_the_valence_band_top_percent": {"Cu 3d": 66, "O 2p": 28, "N 2p": 1, "the rest": 4}, "shares_within_0.3_eV_of_the_conduction_band_bottom_percent": {"Cu 3d": 67, "O 2p": 25, "C 2p": 1, "N 2p": 1, "the rest": 5}, "shares_of_the_highest_filled_state_percent": {"Cu 3d": 65, "O 2p": 30, "C 2p": 1, "N 2p": 1, "the rest": 4}, "shares_of_the_lowest_empty_state_percent": {"Cu 3d": 69, "O 2p": 25, "H 1s": 1, "the rest": 5}, "other_spins_edge_below_the_valence_band_top_eV": 0.56, "other_spins_edge_above_the_conduction_band_bottom_eV": 2.47, "top_and_bottom_have_opposite_spins": false}, "ground_state": {"method": "r²SCAN+rVV10", "program": "our DFT code", "energy_above_hull_meV_per_atom": 94, "magnetic_order": "ferromagnetic", "kind_of_order_is_decided_in_this_method": false}, "notes_on_the_results": {"notes": ["What a shell has below the lowest energy that is counted, as in the 2s bands of N, O and F, is left out, so its count can be short. That limit may run through a band here, so the marks and centres of N 2p and H 1s may depend on it.", "The remaining notes are on the crystal's structure and ground state.", "The magnetic order is undecided, since the lowest states are too close to rank with confidence."]}, "run_times": {"this_property": ["Our DFT code, r²SCAN+rVV10 single point with density of states (56 atoms, 60 k-points, 450-point k-mesh for the density of states, spin-polarised): 19 min on 16 vCPUs (AMD EPYC)."]}}